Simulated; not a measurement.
{"formula": "Ta5W4Zn", "space_group": "P4/mmm", "property": "Bader charges", "method": {"name": "r²SCAN, with Bader's analysis of the density", "program": "our DFT code", "known_error": "In our tests on over 100 crystals, our DFT code's and VASP's mean charges of an element differed by 0.01 e in the median, and by about 0.3 e at most, in perchlorates, where our DFT code's match a calculation with all the electrons."}, "notes": ["A Bader charge is not an oxidation state: in a salt it's usually smaller, and in an alloy it also counts how the atoms share the space.", "Our own script averages the atoms' charges, and gives any maximum of the density on a bond between two like atoms of a non-metal or metalloid to those atoms.", "Electrons between the atoms, as in an electride, count as an atom's unless the density has a maximum there.", "The values leave out spin–orbit coupling."], "structure": {"cell": {"a": 3.25, "c": 15.749}, "sites": [["Ta", "1a", 0, 0, 0], ["Ta", "2g", 0, 0, 0.2039], ["Ta", "2g", 0, 0, 0.4029], ["W", "2h", 0.5, 0.5, 0.1015], ["W", "2h", 0.5, 0.5, 0.3066], ["Zn", "1d", 0.5, 0.5, 0.5]], "relaxed_in": "r²SCAN", "starting_structure": "a calculated one from the Alexandria database"}, "values": {"mean_charges_e": {"Ta": 0.72, "W": -0.73, "Zn": -0.67}, "mean_basin_volumes_Å3": {"Ta": 15.0, "W": 19.0, "Zn": 15.0}}, "ground_state": {"method": "r²SCAN", "program": "our DFT code", "energy_above_hull_meV_per_atom": 39, "magnetic_order": "none"}, "run_times": {"this_property": ["Our DFT code, r²SCAN single point with Bader charges (10 atoms, 512 k-points): 49 s on 4 vCPUs (AMD EPYC)."]}}